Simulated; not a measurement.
{"formula": "GdV0.5Al0.5O3", "space_group": "Pnma", "property": "random alloy", "of": {"alloy": "GdV1-xAlxO3", "x": 0.5}, "method": {"name": "r²SCAN+U (U = 1 eV on V) on a special quasirandom cell of 80 atoms, at 0 K and without the entropy of mixing; the gap is HSE06's without spin–orbit coupling, from that cell's highest filled level to its lowest empty one", "program": "The DFT code, and icet 4.0 for the arrangement", "known_error": "In our tests on seven magnetic oxides of Ti or V, HSE06's gap was 0.9 to 2.2 eV wider than the measured one."}, "notes": ["The gap is that of one small arrangement, whose outermost levels may lie on a few atoms, so it can differ in a larger cell.", "r²SCAN+U can choose the wrong magnetic order for an end member, or give one to a crystal that really has none.", "The distances are means over each shared site's 6 nearest atoms."], "values": {"band_gap_eV": 2.67, "mixing_energy_meV_per_atom": 10.2, "interaction_parameter_eV_per_shared_site": 0.205, "formation_energy_eV_per_atom": -3.441, "net_spin_moment_μB_per_atom": 1.2, "mean_sizes_of_spin_moments_in_atomic_spheres_μB": {"Gd": 6.85, "V": 1.48}, "density_g_per_cm3": 7.4, "volume_Å3_per_atom": 10.97, "volume_above_vegards_law_percent": 0.2, "mean_nearest_neighbour_distances_Å": {"V–O": 2.0, "Al–O": 1.93}}, "structure": {"cell": {"a": 5.501, "b": 7.527, "c": 5.297}, "sites": [["Gd", "4c", 0.0567, 0.25, 0.4856], [{"V": 0.5, "Al": 0.5}, "4a", 0, 0, 0], ["O", "4c", 0.4751, 0.25, 0.5898], ["O", "8d", 0.2039, 0.547, 0.7033]], "relaxed_in": "r²SCAN+U", "starting_structure": "one between the relaxed GdVO3 and GdAlO3, both begun in the structure of GdVO3, which is a calculated one from the Materials Project"}, "ground_state": {"method": "r²SCAN+U", "program": "dft", "energy_above_hull_meV_per_atom": 10}, "notes_on_the_results": {"notes": ["The cell's spins were started in the ferrimagnetic order that was found for GdVO3, with its ions' orbitals filled as in the end members. Another cell, which was started in GdAlO3's order, gave a mixing energy of 12.4 meV per atom, at x = 0.5. No other start was tried, so a lower state may exist, and a real alloy's spins may be disordered. The mixing energy is taken from each end member's own lowest state, which for GdAlO3 is antiferromagnetic.", "Of its spins, 8 of the 8 on V ended against the net moment, and none had turned over.", "The structure is the supercell's average, in GdVO3's symmetry, and the atoms lie up to 0.11 Å from its sites. A learned potential took the relaxation's first steps, and DFT finished it.", "The formation energy is relative to ferromagnetic hcp Gd, fcc Al, V's fitted energy and O₂'s fitted energy."]}, "run_times": {"this_property": ["r²SCAN+U single point, 12 runs (20 atoms, spin-polarised): from 8 s (24 k-points, light settings) to 2.1 min (180 k-points) on 4 vCPUs, summing to 13 min.", "r²SCAN+U single point, 33 runs (spin-polarised, light settings): from 15 s to 1.8 min (both of those: 20 atoms, 90 k-points) on 16 vCPUs, summing to 22 min.", "r²SCAN+U search for the lowest filling of the orbitals, 2 runs (20 atoms, 18 k-points, spin-polarised, light settings): 48 s to 13 min each on 4 vCPUs (Intel Xeon).", "r²SCAN+U relaxation, 2 runs (20 atoms, spin-polarised): 80 s (36 k-points, 9 steps) and 5.1 min (180 k-points, 5 steps) on 4 vCPUs (Intel Xeon).", "r²SCAN+U relaxation (20 atoms, 90 k-points, spin-polarised, 4 steps): 23 s on 16 vCPUs (AMD EPYC).", "r²SCAN+U single point with band energies (20 atoms, 180 k-points, bands at 117 k-points, spin-polarised): 4 s on one H100 GPU.", "r²SCAN+U single point with band energies (20 atoms, 180 k-points, bands at 42 k-points, spin-polarised): 88 s on 4 vCPUs (Intel Xeon Platinum 8488C).", "The learned potential PET-OMat, first guess at the structure, which DFT may not use (20 atoms): 10 s on 4 vCPUs (AMD EPYC).", "r²SCAN single point, 10 runs (20 atoms, spin-polarised): from 17 s to 31 s (both of those: 54 k-points, light settings) on 4 vCPUs (Intel Xeon), summing to 3.8 min.", "r²SCAN single point, 11 runs (spin-polarised): from 7 s (40 atoms, 32 k-points, light settings) to 40 s (20 atoms, 200 k-points) on 16 vCPUs, summing to 3.0 min.", "r²SCAN relaxation, 2 runs (20 atoms, spin-polarised): 13 s (36 k-points, 6 steps) and 19 s (54 k-points, 5 steps) on 16 vCPUs (Intel Xeon).", "r²SCAN single point with band energies, 3 runs (20 atoms, 200 k-points, spin-polarised): from 26 s (bands at 22 k-points) to 41 s (bands at 81 k-points) on 16 vCPUs (Intel Xeon), summing to 1.8 min.", "The learned potential PET-OMat, relaxations of the shaken end members, with the choice of their supercell (80 atoms): 22 s on 4 vCPUs (AMD EPYC).", "icet and the learned potential PET-OMat, search for a special quasirandom structure, and its relaxation to start DFT from (80 atoms): 37 s on 4 vCPUs (AMD EPYC).", "r²SCAN+U relaxation, 3 runs (80 atoms, spin-polarised): from 20 min (3×3×3 k-mesh, 6 steps) to 27 min (48 k-points, 2 steps) on 16 vCPUs, summing to 73 min.", "r²SCAN+U single point, 2 runs (80 atoms, 48 k-points, spin-polarised): 29 to 33 min each on 16 vCPUs (Intel Xeon).", "r²SCAN+U single point with band energies, 3 runs (80 atoms, 48 k-points, spin-polarised): from 11 min (bands at 37 k-points) to 23 min (bands at 23 k-points) on 16 vCPUs, summing to 46 min.", "HSE06 single point with band energies (80 atoms, 8 k-points, bands at 1 k-point, spin-polarised): 11 min on 32 vCPUs (AMD EPYC).", "Together these used 64 vCPU-hours and 4 s of an H100.", "Its runs, timed or not, include those on its pure end members."]}}